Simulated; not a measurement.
{"material": "Ta(110) on Sr-ended SrVO₃(001) (cubic perovskite structure)", "family": "metal films on ceramics with which they would react", "design": {"metal": "Ta(110)", "substrate": "SrVO3(001):Sr"}, "interface": "Ta(110) on Sr-ended SrVO₃(001) (cubic perovskite structure)", "metal_structure": "bcc", "model": "A clean film on a clean face, at 0 K. It is strained to a common cell with at least six of its atoms to a layer, and never to a smaller one or a multiple of that, even where the two lattices match, so it usually meets the face at many different sites. The work of adhesion is the work to part them, or twice the metal's surface energy if that is less. The contact angle follows from it by the Young–Dupré equation.", "method": "r²SCAN+rVV10 with PAW at 450 eV, in the DFT code. The learned potential PET-MAD searched for the face's reconstruction and the film's placing, and DFT relaxed the lowest that it found, with the ceramic's lower half held and the film's outer layers rigid. There is no dipole correction. Each material's crystal and surface energy, and an insulator's band edges, were calculated once beforehand, and aren't among this design's timed runs.", "check_against_measurements": {"summary": "This method failed its check. On 45 pairs that would react, changes in the work of adhesion were 1.3 J/m² from those of liquid drops, mostly read at second hand, where 0.45 was allowed and predicting none gives 0.94. Under half of the large changes had the right sign. The drops' works were divided by 0.78, for temperature. A real drop lies on the products of its reaction, while this film lies on the unreacted crystal. The angle was not scored, and the height and any barrier are unchecked.", "properties": {}}, "warnings": ["This face's ending names its highest atoms, or an ionic crystal's highest cation, which needn't make up its whole outer plane."], "caution": "Some of these results are doubtful; see the notes after them.", "work_of_adhesion_J_per_m2": 1.86, "work_to_part_J_per_m2": 1.86, "work_to_part_before_sides_relax_J_per_m2": 3.73, "work_to_part_by_PET_MAD_J_per_m2": 1.64, "given_back_as_sides_relax_J_per_m2": {"film": 1.11, "ceramic": 0.75}, "contact_angle_degrees": 110, "metal_surface_energy_J_per_m2": 2.86, "ceramic_surface_energy_mean_of_both_faces_J_per_m2": 1.51, "first_layer_above_highest_ceramic_atom_angstrom": 2.34, "first_layer_to_nearest_ceramic_atom": {"Ta–Sr": {"least_angstrom": 3.21, "mean_angstrom": 3.33, "film_atoms": 6, "film_atoms_near_the_least": 5, "near_means_within_angstrom": 0.35}, "Ta–O": {"least_angstrom": 1.97, "mean_angstrom": 2.82, "film_atoms": 6, "film_atoms_near_the_least": 3, "near_means_within_angstrom": 0.35}, "Ta–V": {"least_angstrom": 4.17, "mean_angstrom": 4.85, "film_atoms": 6, "film_atoms_near_the_least": 3, "near_means_within_angstrom": 0.35}}, "in_the_top_angstrom_of_a_cell_of_the_bare_face": "1 O and 1 Sr", "area_angstrom2": 43.7, "film_principal_strains": [0.0033, -0.0541], "angle_as_laid_between_film_shortest_in_plane_bond_and_face_shortest_repeat_degrees": 26.6, "k_mesh": [5, 3, 1], "crystals": ["SrVO₃ is indexed in Pm-3m, with a = 3.818 Å, as DFT relaxed it. It started from the Crystallography Open Database's entry 1512117, which PET-MAD relaxed first."], "structure_relaxed_by_PET_MAD": {"cell_angstrom": [[3.818, 3.818, 0.0], [-7.636, 3.818, 0.0], [0.0, 0.0, 30.481]], "elements": ["Sr", "Sr", "Sr", "O", "O", "O", "V", "V", "V", "O", "O", "O", "O", "O", "O", "Sr", "Sr", "Sr", "O", "O", "O", "V", "V", "V", "O", "O", "O", "O", "O", "O", "Sr", "Sr", "Sr", "O", "O", "O", "V", "V", "V", "O", "O", "O", "O", "O", "O", "Ta", "Ta", "Ta", "Ta", "Ta", "Ta", "Ta", "Ta", "Ta", "Ta", "Ta", "Ta", "Ta", "Ta", "Ta", "Ta", "Ta", "Ta", "Ta", "Ta", "Ta", "Ta", "Ta", "Ta"], "positions_angstrom": [[-3.866, 3.76, 14.876], [-3.77, 7.689, 14.877], [0.0, 3.816, 14.91], [-1.908, 1.908, 15.354], [-2.065, 5.542, 15.381], [-5.565, 5.902, 15.38], [-1.91, 1.908, 13.114], [-1.933, 5.694, 13.095], [-5.704, 5.756, 13.097], [-0.016, 5.694, 13.213], [-3.818, 5.725, 13.164], [0.016, 1.94, 13.214], [-1.935, 3.804, 13.179], [-5.728, 3.816, 13.226], [1.936, 3.83, 13.181], [-3.824, 3.808, 11.157], [0.003, 0.009, 11.157], [-0.001, 3.817, 11.162], [-1.909, 1.908, 11.256], [-1.905, 5.73, 11.252], [1.904, 1.905, 11.253], [-1.909, 1.909, 9.314], [-1.909, 5.727, 9.314], [1.909, 1.909, 9.314], [-3.818, 1.909, 9.314], [-3.818, 5.727, 9.314], [-0.0, 1.909, 9.314], [-1.909, 3.818, 9.314], [-5.727, 3.818, 9.314], [1.909, 3.818, 9.314], [-3.815, 3.817, 7.322], [-7.633, 3.817, 7.322], [0.003, 3.817, 7.322], [-1.907, 1.906, 7.396], [-1.907, 5.724, 7.396], [-5.725, 5.724, 7.396], [-1.907, 1.912, 5.61], [-1.907, 5.73, 5.61], [1.911, 1.912, 5.61], [-3.812, 1.912, 5.5], [-3.812, 5.73, 5.5], [0.006, 1.912, 5.5], [-1.897, 3.811, 5.5], [-5.715, 3.811, 5.5], [1.92, 3.811, 5.5], [-7.636, 7.626, 18.119], [-5.34, 6.07, 17.318], [-9.926, 9.192, 17.318], [-5.729, 9.541, 17.33], [-3.376, 8.062, 18.104], [-8.079, 11.019, 18.106], [-7.927, 9.26, 20.246], [-5.438, 7.908, 20.17], [-2.813, 6.623, 20.274], [-9.839, 7.347, 20.172], [-7.355, 5.995, 20.249], [-4.835, 4.813, 20.275], [-7.643, 7.626, 22.651], [-5.098, 6.353, 22.651], [-10.188, 8.898, 22.651], [-5.734, 9.535, 22.651], [-3.189, 8.262, 22.651], [-8.279, 10.807, 22.651], [-7.961, 9.217, 24.981], [-5.416, 7.944, 24.981], [-2.871, 6.671, 24.981], [-9.87, 7.308, 24.981], [-7.325, 6.035, 24.981], [-4.78, 4.762, 24.981]]}, "structure_relaxed_by_DFT": {"cell_angstrom": [[3.818, 3.818, 0.0], [-7.636, 3.818, 0.0], [0.0, 0.0, 30.481]], "elements": ["Sr", "Sr", "Sr", "O", "O", "O", "V", "V", "V", "O", "O", "O", "O", "O", "O", "Sr", "Sr", "Sr", "O", "O", "O", "V", "V", "V", "O", "O", "O", "O", "O", "O", "Sr", "Sr", "Sr", "O", "O", "O", "V", "V", "V", "O", "O", "O", "O", "O", "O", "Ta", "Ta", "Ta", "Ta", "Ta", "Ta", "Ta", "Ta", "Ta", "Ta", "Ta", "Ta", "Ta", "Ta", "Ta", "Ta", "Ta", "Ta", "Ta", "Ta", "Ta", "Ta", "Ta", "Ta"], "positions_angstrom": [[-3.88, 3.761, 14.86], [-3.757, 7.689, 14.859], [-0.001, 3.815, 14.894], [-1.911, 1.905, 15.311], [-2.066, 5.574, 15.343], [-5.57, 5.878, 15.345], [-1.91, 1.908, 13.112], [-1.934, 5.694, 13.097], [-5.703, 5.757, 13.096], [-0.016, 5.692, 13.193], [-3.819, 5.725, 13.142], [0.014, 1.94, 13.193], [-1.938, 3.804, 13.165], [-5.728, 3.817, 13.197], [1.936, 3.829, 13.164], [-3.824, 3.808, 11.164], [0.006, 0.008, 11.164], [-0.0, 3.817, 11.169], [-1.909, 1.908, 11.245], [-1.904, 5.727, 11.242], [1.903, 1.908, 11.242], [-1.909, 1.909, 9.314], [-1.909, 5.727, 9.314], [1.909, 1.909, 9.314], [-3.818, 1.909, 9.314], [-3.818, 5.727, 9.314], [0.0, 1.909, 9.314], [-1.909, 3.818, 9.314], [-5.727, 3.818, 9.314], [1.909, 3.818, 9.314], [-3.815, 3.817, 7.322], [-7.633, 3.817, 7.322], [0.003, 3.817, 7.322], [-1.907, 1.906, 7.396], [-1.907, 5.724, 7.396], [-5.725, 5.724, 7.396], [-1.907, 1.912, 5.61], [-1.907, 5.73, 5.61], [1.911, 1.912, 5.61], [-3.812, 1.912, 5.5], [-3.812, 5.73, 5.5], [0.006, 1.912, 5.5], [-1.897, 3.811, 5.5], [-5.715, 3.811, 5.5], [1.92, 3.811, 5.5], [-7.64, 7.631, 18.106], [-5.35, 6.078, 17.297], [-9.921, 9.193, 17.295], [-5.73, 9.539, 17.284], [-3.381, 8.06, 18.065], [-8.072, 11.027, 18.067], [-7.929, 9.262, 20.239], [-5.431, 7.906, 20.112], [-2.825, 6.628, 20.239], [-9.847, 7.355, 20.114], [-7.351, 6.0, 20.239], [-4.82, 4.814, 20.242], [-7.64, 7.63, 22.586], [-5.095, 6.357, 22.586], [-10.185, 8.902, 22.586], [-5.731, 9.538, 22.586], [-3.186, 8.266, 22.586], [-8.276, 10.811, 22.586], [-7.958, 9.22, 24.917], [-5.413, 7.948, 24.917], [-2.868, 6.675, 24.917], [-9.867, 7.311, 24.917], [-7.322, 6.039, 24.917], [-4.776, 4.766, 24.917]]}, "notes_on_the_results": {"known_limit": "The work to part is the strained film's, while the metal's surface energy is the unstrained one. The contact angle, the cap on the work of adhesion and any interface energy therefore mix the two, and may be biased where the strain changes the film's area by over 5%, as it does in this cell. The size of that bias wasn't calculated. There is no Hubbard U, and no spin unless the metal is a magnet, so the oxide's metal ions at the cut face may be poorly described. ", "warnings": ["The ceramic's top, from which the height is taken, is at its highest O, and 0.29 Å above the bare face's. Of the atoms in its outer 1 Å, 3 of 3 O have risen by 0.26 to 0.29 Å. The rest have kept their heights within 0.1 Å.", "By PET-MAD's energies of known phases, these two would react, by 0.20 eV an atom. This is their contact before any new phase has grown."]}, "run_times": ["search of a film's placings with PET-MAD (69 atoms): 97 s on 16 vCPUs (AMD EPYC).", "r²SCAN+rVV10 relaxation of a slab, 5 runs (24 to 69 atoms): 43 to 434 s each on 16 vCPUs (Intel Xeon)."]}